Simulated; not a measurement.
{"formula": "KAlH4P4O14", "space_group": "P-1", "property": "large polarons", "method": {"name": "r²SCAN+rVV10, by Fröhlich's model and Feynman's solution of it, from the band masses, the Born charges and the vibrations at Γ, with the response to a field in r²SCAN", "program": "dft", "known_error": "In our tests on six simple semiconductors and halides, the electrons' coupling lay within 20% of the value that follows from measurements in five (listed by Devreese, arXiv:cond-mat/0004497) and was half of it in CuCl (whose measured phonon we took from memory), and holes, edges of d or f bands and compounds of Pb, Bi or Po weren't tested."}, "notes": ["Masses are in electron masses, at the polar phonons' energy from each band edge, and α is the Fröhlich coupling. The model leaves out short-range forces, which can trap a carrier whatever its α.", "Here k is in the reciprocal vectors of the cell that is given.", "The remaining notes are on the crystal's structure and ground state.", "The gap in r²SCAN+rVV10 is typically 20 to 30% too narrow, by our tests."], "caution": "Some of these results are doubtful; see the notes after them.", "values": {"electron_frohlich_coupling": 2.26, "electron_polaron_binding_meV": 195, "electron_polaron_mass_m_e": 0.82, "hole_frohlich_coupling": 6.93, "hole_polaron_binding_meV": null, "hole_polaron_mass_m_e": null, "mean_longitudinal_polar_phonon_meV": 84}, "structure": {"cell": {"a": 4.849, "b": 7.377, "c": 7.648, "alpha": 82.54, "beta": 84.25, "gamma": 74.63}, "sites": [["K", "1a", 0, 0, 0], ["Al", "1c", 0, 0.5, 0], ["H", "2i", 0.1224, 0.7878, 0.4156], ["H", "2i", 0.3093, 0.9965, 0.616], ["P", "2i", 0.3156, 0.2368, 0.3175], ["P", "2i", 0.4214, 0.6085, 0.2294], ["O", "2i", 0.1667, 0.2779, 0.1478], ["O", "2i", 0.1638, 0.1614, 0.4794], ["O", "2i", 0.2483, 0.629, 0.0709], ["O", "2i", 0.2644, 0.4111, 0.8129], ["O", "2i", 0.3054, 0.7807, 0.3364], ["O", "2i", 0.3696, 0.4319, 0.3606], ["O", "2i", 0.3817, 0.8982, 0.7174]], "relaxed_in": "r²SCAN+rVV10", "starting_structure": "a calculated one from the Materials Project"}, "ground_state": {"method": "r²SCAN+rVV10", "program": "dft", "energy_above_hull_meV_per_atom": 0, "magnetic_order": "none"}, "notes_on_the_results": {"notes": ["ε∞ is 2.42 and ε₀ is 5.28, and 1/ε∞ − 1/ε₀, as a mean over directions, is 0.224. The longitudinal polar modes that screen most lie between 26 and 165 meV. One mean stands for them only roughly.", "Electrons, at Γ: the conductivity mass is 0.53, and α uses ⟨√m⟩² = 0.53. Summed over the polar modes, α is 2.26, and with a mean phonon of 84 meV the length √(ħ/2mω) is 9.3 Å. The polaron is bound by 195 meV, and its mass is 0.82.", "Holes, at the zone-boundary point k = (0.5, 0, 0.5): the conductivity mass is 3.1, and α uses ⟨√m⟩² = 4.8. Summed over the polar modes, α is 6.93, and with a mean phonon of 82 meV the length √(ħ/2mω) is 3.1 Å. The polaron is bound by 655 meV, and its mass is 190. With the band's anisotropy, the coupling is taken to add to the polaron's mass as α = 8.99 would in a round band. By direction and band, the masses run from about 1.6 to 29 or more, so one mass stands for them only roughly. The polaron's binding and mass count as no value, since so strongly coupled a carrier may well trap itself and hop, which a large polaron's model doesn't describe."]}, "run_times": {"this_property": ["r²SCAN+rVV10 finite-difference Γ-point phonons with their ground state (24 atoms, 40 k-points): 4.1 min on 16 vCPUs (AMD EPYC).", "r²SCAN DFPT permittivity and Born charges with their ground state (24 atoms, 40 k-points, further k-points of its own for the field's response): 21 s on 16 vCPUs (AMD EPYC).", "r²SCAN+rVV10 single point with band energies, 5 runs (24 atoms, 40 k-points): from 8 s (bands at 15 k-points) to 19 s (bands at 189 k-points) on 16 vCPUs, summing to 59 s.", "Together these used 87 vCPU-minutes."]}}